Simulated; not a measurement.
{"formula": "CsRb3Ag2Bi2", "space_group": "Pm", "property": "Bader charges", "method": {"name": "r²SCAN+rVV10, with Bader's analysis of the density", "program": "our DFT code", "known_error": "In our tests on over 100 crystals, our DFT code's and VASP's mean charges of an element differed by 0.01 e in the median, and by about 0.3 e at most, in perchlorates, where our DFT code's match a calculation with all the electrons."}, "notes": ["A Bader charge is not an oxidation state: in a salt it's usually smaller, and in an alloy it also counts how the atoms share the space.", "Our own script averages the atoms' charges, and gives any maximum of the density on a bond between two like atoms of a non-metal or metalloid to those atoms.", "The values leave out spin–orbit coupling.", "The remaining notes are on the crystal's structure and ground state.", "The gap in r²SCAN+rVV10 is typically 20 to 30% too narrow, by our tests.", "With spin–orbit coupling a gap in r²SCAN+rVV10 is usually too narrow, so it needn't be nearer the real one than the gap without."], "structure": {"cell": {"a": 6.792, "b": 6.621, "c": 7.305, "beta": 105.73}, "sites": [["Cs", "1a", 0, 0, 0], ["Rb", "1a", 0.3535, 0, 0.6723], ["Rb", "1b", 0.0645, 0.5, 0.3381], ["Rb", "1b", 0.7165, 0.5, 0.6692], ["Ag", "2c", 0.5384, 0.2504, 0.1713], ["Bi", "1a", 0.7851, 0, 0.442], ["Bi", "1b", 0.2859, 0.5, 0.9043]], "relaxed_in": "r²SCAN+rVV10", "starting_structure": "a calculated one from the Open Quantum Materials Database"}, "values": {"mean_charges_e": {"Cs": 0.67, "Rb": 0.72, "Ag": -0.35, "Bi": -1.06}, "mean_basin_volumes_Å3": {"Cs": 41.3, "Rb": 32.3, "Ag": 35.3, "Bi": 53.7}}, "ground_state": {"method": "r²SCAN+rVV10", "program": "our DFT code", "energy_above_hull_meV_per_atom": 4, "magnetic_order": "none"}, "run_times": {"this_property": ["Our DFT code, r²SCAN+rVV10 single point with Bader charges (8 atoms, 120 k-points): 63 s on 4 vCPUs (Intel Xeon)."]}}